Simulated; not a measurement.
{"property": "capture of carriers at a defect's level", "host": "rhombohedral LaAlO₃", "formula": "LaAlO3", "space_group": "R-3c", "defect": "Fe on a site of Al", "symbol": "Fe_Al", "level": "(+1/0)", "series": ["Capture at the levels of Fe_Al in rhombohedral LaAlO₃", "Capture at the (+1/0) level of Fe_Al in rhombohedral LaAlO₃, alone and with a neighbouring defect", "Capture at the (+1/0) level of defects on a site of Al in rhombohedral LaAlO₃", "Capture at the (+1/0) level of Fe on a cation's site, in several hosts"], "method": "Every value is calculated by DFT, and not measured, in our plane-wave PAW DFT code. Each is under its method's name: the screened hybrid HSE06; DD-r²SCAN, which is r²SCAN with a share of 1/ε∞ = 0.226 of unscreened exact exchange; the middle-range hybrid HISS; or plain r²SCAN, whose gap is too narrow. The cell has 160 sites, on r²SCAN's lattice, with one mean-value k-point and smooth cutoffs centred on 510 eV (HSE06 and HISS) and 540 eV (DD-r²SCAN and r²SCAN). Each charge's start came from a search of many sites, shapes and spins in r²SCAN and HSE06. HSE06 relaxed those starts. To find two states that a downhill path joins, one charge's structure is then given the other charge and relaxed. Each method relaxed both states at those spins, and followed each along the line through the minima, with closed shells kept unpolarised. Lower electronic states were searched for at both minima's structures, and not at the other points. The points take a looser SCF tolerance than the default, which moved a test's energy by under 0.2 meV. Where the carrier leaves its orbital on the defect, the difference of the two curves is extended as a straight line. Levels have Kumagai and Oba's correction (Phys. Rev. B 89, 195205), and count from that method's own band edges. The ions beyond the cell are added, as a second vibration that a point charge displaces, to the relaxation energies, Huang–Rhys factors, light, barriers and cross-sections. Cross-sections follow Alkauskas, Yan and Van de Walle (Phys. Rev. B 90, 075202), on each method's anharmonic curves. All take HSE06's electron–phonon coupling with the bands within 26 meV of the edge, uncorrected for the cell's charge, and a point charge's Sommerfeld factor at HSE06's harmonic mean mass. That analysis is by our own code. There is no spin–orbit coupling, dispersion term, vibrational entropy or narrowing of the gap by vibrations.", "lab_check": {"result": "This kind missed most of the marks that were set before it was compared with measurements. Only its levels passed. The figures are HSE06's, mostly for Si, Ge and GaN, and no gate oxide or silicon nitride was checked.", "levels": "Passed in HSE06 and DD-r²SCAN, and missed in the other two. 55 of 57 were found, and missed by 0.13 eV on average (10% of the gap), and by up to 0.67. DD-r²SCAN's missed by 0.13, HISS's by 0.18 and r²SCAN's by 0.28. Differences within a host missed by 0.14 eV, which is 90% of their mean size, though those over 0.2 eV had the right sign in 93% of pairs. The only three in oxides (Ga₂O₃ and ZnO) were all about 0.4 eV too shallow (34 to 71% of their depth). HSE06's gaps of GaN and AlN are 8% too narrow, and the other hybrids' 5 to 16% too wide. Oxides' gaps may be further off.", "relaxation_energies": "Missed. 20 were too large by 0.17 eV on average (53% of the measured mean), as an offset and not a factor, and the other hybrids' were larger still. In GaN about 0.07 eV of that comes from how the measured ones are defined. Changes within a host were good to 28%, and those over 0.1 eV had the right sign in 96% of pairs. Ten phonon energies were 37% too low, largely as they leave out the ions beyond the cell.", "light": "Missed. All 16 energies were too low, by 0.45 eV on average (17%; DD-r²SCAN's missed by 12% and HISS's by 11%) and by up to 1.3 in ZnO, though changes over 0.2 eV within a host all had the right sign. Ten widths in GaN were within 11% on average, but their order was unreliable.", "cross_sections": "Missed badly. 30 of 44 got a value. The 16 that release under three times their relaxation energy were off by a median factor of 10, and by up to 10⁵. The other 14 were off by a median factor of about 6,000, and by up to 10¹⁰ or more, nearly all too low, as were all 7 at attractive centres.", "barriers": "Missed. The cross-sections' own had a value for only 11, which missed by 0.02 eV on average, or as much as their size. Of the 16 classical barriers on the curves, 8 were under 0.1 eV, and the rest were 0.12 to 2.3 eV. So a high barrier or a small cross-section here doesn't show that the real capture is slow."}, "known_error": "A random sample, of 69 levels of 25 defects, was repeated in HSE06 in a cell about twice as large, at one k-point. In gaps over 2 eV the levels moved by 0.3% of the gap on average, the relaxation energies by 1.5% of their mean and the barriers by 5% of theirs. In narrower gaps those were 1.3%, 7% and 27%, the last mostly in a few cases. Cross-sections typically moved under twofold, but at worst by over 10⁵ (in Ge). By the later, fuller set of those repeats, about one in nine distances between the minima, and one in seven Huang–Rhys factors, moved by 10% or more. Searching 26 crossings in all coordinates changed their barriers by about 20% of their mean, and lowered 5 by over 0.1 eV. In a small cell, VASP's HSE06 repeated 172 sums of the two relaxation energies to 0.3% of their mean in the wider gaps, and to 0.5% in the narrower. In one more it ended in another electronic state, and was 55% higher. A barrier that rests on an extended curve is rough. Searching 47 defects again, with three times the random moves, found a state that was over 0.1 eV lower at 5 of their 154 stable charges (3%), all in oxides.", "definitions": "Q is the mass-weighted distance along the straight line from the higher charge's minimum (x = 0) to the lower's (x = 1). A charge's relaxation energy is its energy at the other's structure above its own minimum. Its phonon energy is from the cell's curvature along Q about that minimum, and its Huang–Rhys factor counts the phonons in its relaxation. A barrier on the curves is the least classical energy at which the two states meet, with the carrier at its band's edge. Tunnelling or a crossing off the line can make a real activation energy far lower, and a repulsive centre's field adds to it. Marcus's is (released − λ)²/4λ, for the mean relaxation energy λ, where the two are within twofold. A capture is inverted if it releases more than the final charge's relaxation energy. Light's energies are vertical ones, between the level and that band's edge. They're given where they lie in the gap and both charges keep the carrier on the defect, and don't show that it glows. A width is at half height, for a Gaussian. It takes one vibration along the line for all those in the cell, and so is narrower than they would give wherever soft and stiff ones both take part. A cross-section is for direct capture by many phonons alone, into one final structure, and is the coefficient over √(3kT/m), with the density-of-states mass. It leaves out capture through excited or hydrogen-like states, other vibrations, Auger capture and light, so a real one can be far larger. The carrier is taken to be in its band, though many oxides trap holes by themselves. A host's atom between the sites, with an empty site beside it, has sometimes just swung aside by about 1 Å, with its bonds whole. A small v is a vacancy.", "notes_with_values_in_HSE06_unless_they_name_another_method": ["Some of these results are doubtful; see the notes after them."], "band_gap_eV": {"HSE06": 5.47, "DD-r²SCAN": 6.24, "HISS": 6.16, "r²SCAN": 4.39}, "level_above_valence_band_eV": {"HSE06": 0.97, "DD-r²SCAN": 1.16, "HISS": 1.1, "r²SCAN": 0.91}, "distance_between_the_minima_u½Å": {"HSE06": 2.26, "DD-r²SCAN": 1.95, "HISS": 2.08, "r²SCAN": 1.96}, "longest_move_of_an_atom_Å": {"HSE06": 0.13, "DD-r²SCAN": 0.12, "HISS": 0.13, "r²SCAN": 0.12}, "part_of_each_relaxation_energy_from_ions_beyond_the_cell_eV": 0.33, "states": [{"charge": 1, "net_spin_μB": 4, "structure_in_HSE06": "One Fe lies on a 6-fold site of Al, with 6 O at 1.86 to 2.00 Å.", "relaxation_energy_eV": {"HSE06": 1.03, "DD-r²SCAN": 1.02, "HISS": 1.17, "r²SCAN": 0.92}, "phonon_energy_meV": {"HSE06": 37, "DD-r²SCAN": 43, "HISS": 44, "r²SCAN": 39}, "Huang_Rhys_factor": {"HSE06": 23.0, "DD-r²SCAN": 20.0, "HISS": 23.0, "r²SCAN": 19.0}}, {"charge": 0, "net_spin_μB": 5, "structure_in_HSE06": "One Fe lies on a 6-fold site of Al, with 6 O at 1.98 Å.", "relaxation_energy_eV": {"HSE06": 1.32, "DD-r²SCAN": 1.34, "HISS": 1.47, "r²SCAN": 1.17}, "phonon_energy_meV": {"HSE06": 40, "DD-r²SCAN": 47, "HISS": 46, "r²SCAN": 42}, "Huang_Rhys_factor": {"HSE06": 29.0, "DD-r²SCAN": 26.0, "HISS": 29.0, "r²SCAN": 24.0}}], "electron_capture": {"reaction": "Fe_Al(+1) + e⁻ → Fe_Al(0)", "centre": "attractive", "energy_released_eV": {"HSE06": 4.49, "DD-r²SCAN": 5.08, "HISS": 5.06, "r²SCAN": 3.48}, "barrier_rests_on_an_extended_curve_in": "r²SCAN", "Marcus's_barrier_eV": {"HSE06": 2.34, "DD-r²SCAN": "over 2.5", "HISS": "over 2.5", "r²SCAN": 1.43}, "emitted_light_eV": {"HSE06": 3.18, "DD-r²SCAN": 3.75, "HISS": 3.59, "r²SCAN": 2.32}, "its_width_at_0_K_eV": {"HSE06": 0.63, "DD-r²SCAN": 0.66, "HISS": 0.69, "r²SCAN": 0.61}, "absorbed_light_that_frees_the_carrier_eV": {"DD-r²SCAN": 6.11}, "doubts_on_the_cross_section": "In HSE06 the capture releases over three times its relaxation energy, where one vibration gives far too little, and other routes usually take over. An attractive centre often captures much faster through its hydrogen-like states.", "direct_multiphonon_cross_section_at_300_K_cm²": {"HSE06": "under 1e-24", "DD-r²SCAN": "under 1e-24", "HISS": "under 1e-24", "r²SCAN": "under 1e-24"}, "in_HSE06": {"coupling_eV_per_u½Å": 0.0078, "coupling_taken_at": "Fe_Al(+1)", "Sommerfeld_factor_at_300_K": 4.6}}, "hole_capture": {"reaction": "Fe_Al(0) + h⁺ → Fe_Al(+1)", "centre": "neutral", "energy_released_eV": {"HSE06": 0.97, "DD-r²SCAN": 1.16, "HISS": 1.1, "r²SCAN": 0.91}, "barrier_rests_on_an_extended_curve_in": "HSE06, DD-r²SCAN, HISS and r²SCAN", "barrier_on_the_curves_eV": {"HSE06": 0.0, "DD-r²SCAN": 0.0, "HISS": 0.0, "r²SCAN": 0.0}, "Marcus's_barrier_eV": {"HSE06": 0.01, "DD-r²SCAN": 0.0, "HISS": 0.01, "r²SCAN": 0.0}, "emitted_light_eV": {"DD-r²SCAN": 0.14}, "absorbed_light_that_frees_the_carrier_eV": {"HSE06": 2.29, "DD-r²SCAN": 2.5, "HISS": 2.57, "r²SCAN": 2.07}, "direct_multiphonon_cross_section_at_300_K_cm²": {"HSE06": 2e-15, "DD-r²SCAN": 1.7e-15, "HISS": 1.6e-15, "r²SCAN": 1.7e-15}, "its_range_among_the_hybrids_in_decades": 0.1, "in_HSE06": {"coupling_eV_per_u½Å": 0.011, "coupling_taken_at": "Fe_Al(+1)", "Sommerfeld_factor_at_300_K": 1.0, "coefficient_at_300_K_cm³_per_s": 1.5e-08, "cross_section_cm²": {"150 K": 3.2e-15, "450 K": 1.5e-15}, "its_activation_energy_near_300_K_eV": -0.02}}, "agreement_between_methods": {"the_level_lies": {"in the gap's lower half": "HSE06, DD-r²SCAN, HISS and r²SCAN"}, "the_lower_barrier_on_the_curves_is": {"the hole's": "HSE06, DD-r²SCAN, HISS and r²SCAN"}, "the_electron's_capture_is": {"inverted": "HSE06, DD-r²SCAN, HISS and r²SCAN"}, "the_hole's_capture_is": {"not inverted": "HSE06, HISS and r²SCAN", "inverted": "DD-r²SCAN"}, "range_of_λ_among_the_hybrids_as_percent_of_its_mean": 12}, "atoms_in_HSE06": {"orbital_that_takes_the_carrier": "By Löwdin's projections at x = 0.5 and one k-point, which can make like atoms differ, it has 30% on Fe1 (mostly d), 14% on O1 (mostly p), 14% on O2 (mostly p), 14% on O3 (mostly p) and 14% on O4 (mostly p), and 2% on the half of the atoms that is furthest from the defect.", "bonds_and_near_distances_that_change_most_Å_from_+1_to_0": ["Al1–O1 1.990 → 1.870", "Al2–O2 1.990 → 1.870", "O1–Fe1 1.857 → 1.976", "O2–Fe1 1.857 → 1.976", "O4–Fe1 1.858 → 1.976", "O3–Fe1 1.858 → 1.976"], "columns": "atom | place at x = 0, in Å from the defect's middle | move to x = 1, in Å | moments at x = 0 and 1, in μB | Bader charges likewise", "nearest_atoms": ["Fe1 | 0.00 0.00 0.00 | 0.00 0.00 0.00 | 3.42 4.14 | 2.00 1.93", "O1 | 1.38 0.56 -1.10 | 0.12 0.04 -0.02 | 0.05 0.12 | -1.35 -1.49", "O2 | -1.38 -0.56 1.10 | -0.12 -0.04 0.02 | 0.05 0.12 | -1.35 -1.49", "O3 | 1.23 -0.94 1.04 | 0.04 -0.07 0.10 | 0.05 0.12 | -1.35 -1.49", "O4 | -1.23 0.94 -1.04 | -0.04 0.07 -0.10 | 0.05 0.12 | -1.35 -1.49", "O5 | 0.26 1.63 1.13 | -0.03 -0.02 -0.01 | 0.14 0.12 | -1.47 -1.49", "O6 | -0.26 -1.63 -1.13 | 0.03 0.02 0.01 | 0.14 0.12 | -1.47 -1.49", "Al1 | 2.70 1.57 -2.20 | 0.00 -0.01 0.00 | 0.00 0.01 | 2.59 2.59", "Al2 | -2.71 -1.57 2.20 | 0.00 0.01 0.00 | 0.00 0.01 | 2.59 2.59"]}, "curves_in_HSE06": {"columns": "x | Q in u½Å | the cell's energy in eV above its own minimum, of Fe_Al(+1) | of Fe_Al(0). Brackets mark a point that the curve leaves out, as one charge's electrons are changing their state there or before it, and a dash one that wasn't obtained.", "points": ["-1.60 | -3.61 | 2.627 | (6.993)", "-1.21 | -2.73 | 1.422 | 5.166", "-0.82 | -1.85 | 0.620 | 3.416", "-0.42 | -0.95 | 0.155 | 2.034", "0.00 | 0.00 | 0.000 | 0.989", "0.25 | 0.56 | 0.051 | 0.551", "0.50 | 1.13 | 0.196 | 0.243", "0.75 | 1.69 | 0.425 | 0.060", "1.00 | 2.26 | (0.707) | 0.000", "1.38 | 3.11 | (1.070) | 0.139", "1.79 | 4.04 | (1.574) | 0.602", "2.20 | 4.96 | – | 1.407", "2.62 | 5.91 | – | 2.612"]}, "host_crystal": {"primitive_cell_Å": ["-2.6844 1.5498 4.3704", "-2.6844 -1.5498 -4.3704", "0.0000 -3.0997 4.3704"], "supercell_matrix": [[-1, 1, -1], [-1, 1, 3], [3, 1, -1]], "nearest_image_Å": 13.1, "means_over_directions_in_r²SCAN": {"optical_permittivity": 4.42, "static_permittivity": 27.1, "mean_longitudinal_optical_phonon_meV": 78}, "masses_of_one_band_and_valley_in_HSE06": {"electron": {"density_of_states": 0.57, "harmonic_mean": 0.56}, "hole": {"density_of_states": 2.6, "harmonic_mean": 1.6}}}, "notes_on_the_results": {"notes_with_values_in_HSE06_unless_they_name_another_method": ["In HSE06, DD-r²SCAN, HISS and r²SCAN the carrier changes its orbital on the defect between the minima. The curves keep to one orbital, so barriers beyond that change are less sure."]}, "run_times": ["HSE06 relaxation and search for lower electronic states in our DFT code, 3 runs (160 atoms): 33 to 69 s each on one H100.", "HSE06 in our DFT code: both charges' relaxations, the points of both curves, and the searches for lower electronic states (160 atoms): 326 s on one H100.", "HSE06 relaxation of the perfect supercell, and band edges in the primitive cell, in our DFT code (160 atoms): 13 s on one H100.", "HSE06 electron–phonon couplings with the band edges in our DFT code (160 atoms): 169 s on one H100.", "DD-r²SCAN in our DFT code: both charges' relaxations, the points of both curves, and the searches for lower electronic states (160 atoms): 353 s on one H100.", "DD-r²SCAN relaxation of the perfect supercell, and band edges in the primitive cell, in our DFT code (160 atoms): 14 s on one H100.", "HISS in our DFT code: both charges' relaxations, the points of both curves, and the searches for lower electronic states (160 atoms): 454 s on one H100.", "HISS relaxation of the perfect supercell, and band edges in the primitive cell, in our DFT code (160 atoms): 25 s on one H100.", "r²SCAN in our DFT code: both charges' relaxations, the points of both curves, and the searches for lower electronic states (160 atoms): 2,091 s on 32 vCPUs (AMD EPYC 9755).", "r²SCAN relaxation of the perfect supercell, and band edges in the primitive cell, in our DFT code (160 atoms): 40 s on 32 vCPUs (Intel Xeon)."]}